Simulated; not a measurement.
{"formula": "Cs2AgSnCl6", "space_group": "I4/mmm", "property": "plasma frequency and Fermi velocity", "method": {"name": "r²SCAN+rVV10", "program": "The DFT code and BoltzTraP2 26.3.1", "known_error": "In our tests on 28 metals, its plasma frequencies missed the measured ones by 13% in the median and were mostly too high, most of all in the magnets Fe and FeSn, at 1.7 and 2.6 times the measured."}, "notes": ["BoltzTraP2 interpolated the bands from 105 irreducible k-points. The sums over the Fermi surface are at 300 K, without spin–orbit coupling. The plasma frequency is Drude's, unscreened. All electrons are taken to have one mean free path λ, which isn't calculated. Correlations that make electrons heavier are left out."], "caution": "The crystal's structure or ground state is in some doubt; see the notes after the results.", "values": {"plasma_frequency_eV": 2.33, "rms_fermi_velocity_1e5_m_per_s": 6.77, "resistivity_times_mean_free_path_1e-16_ohm_m2": 61.9, "lowest_plasma_frequency_eV": 2.32, "highest_plasma_frequency_eV": 2.34, "resistivity_times_mean_free_path_along_best_axis_1e-16_ohm_m2": 61.6, "resistivity_times_mean_free_path_along_worst_axis_1e-16_ohm_m2": 62.0}, "structure": {"cell": {"a": 7.438, "c": 10.486}, "sites": [["Cs", "4d", 0, 0.5, 0.25], ["Ag", "2a", 0, 0, 0], ["Sn", "2b", 0, 0, 0.5], ["Cl", "4e", 0, 0, 0.2508], ["Cl", "8h", 0.2516, 0.2516, 0]], "relaxed_in": "r²SCAN+rVV10", "starting_structure": "a calculated one from the Open Quantum Materials Database"}, "ground_state": {"method": "r²SCAN+rVV10", "program": "dft", "energy_above_hull_meV_per_atom": 54, "magnetic_order": "none"}, "notes_on_the_results": {"notes": ["The plasma frequency is 2.32 eV in the ab plane and 2.34 along c, with a root mean square of 2.33. On their own k-mesh, these sums have 0.13 states per eV and atom at the Fermi level.", "The resistivity times λ is 62.0 × 10⁻¹⁶ Ω m² in the ab plane and 61.6 along c, with a harmonic mean of 61.9.", "The remaining notes are on the crystal's structure and ground state.", "The crystal's structure is within 0.1 Å of space group Fm-3m.", "The crystal's relaxation began in space group I4/m with 10 atoms in the primitive cell, and ended within 0.03 Å of the higher symmetry of space group I4/mmm.", "In our runs, under 1% of the halogen-rich crystals that began from a measured structure were metals without moments. So the real crystal may distort, split its valences or take moments, and have a gap, though HSE06 seldom opened one in such a metal's own structure."]}, "run_times": {"this_property": ["r²SCAN+rVV10 single point with band energies, 3 runs (10 atoms, 192 k-points): from 4 s (bands at 48 k-points) to 39 s (bands at 320 k-points) on 16 vCPUs, summing to 54 s.", "BoltzTraP2, band interpolation and Boltzmann transport, 2 runs (10 atoms, 1 band): 2 s (48 irreducible k-points) and 2 s (105 irreducible k-points) on 4 vCPUs (Intel Xeon).", "Together these used 15 vCPU-minutes."]}}